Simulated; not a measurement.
{"material": "amorphous Dy₀.₈Ta₀.₂O₁.₇ on GaN", "family": "amorphous insulators on GaN and silicon carbide", "design": {"channel": "GaN", "host": "Dy", "guest": "Ta", "share": 0.2, "nitrogen": 0}, "what": "one cell of amorphous Dy₀.₈Ta₀.₂O₁.₇", "formula": "Dy29Ta7O61", "method": "Quenched from the melt with the learned potential PET-MAD, which also gave the vibrations, and relaxed with its cell in r²SCAN (our DFT code). The gap with vibrations is from one snapshot, so its difference from the gap at rest is noisy. A gap is at Γ. It passes over one filled level for every 20 anions, and up to as many empty ones that are spread over fewer than ten atoms. The optical permittivity is from r²SCAN in VASP.", "check_against_measurements": {"summary": "Barriers for holes were compared with 18 photoemission values from three groups, mostly of simple oxides on GaN. A change of insulator within one group's values was 0.63 eV off, against 1.03 eV for predicting no change, but among the metal oxides alone it was hardly better than predicting no change. Barriers for electrons failed the same check (1.6 eV off, no better than no change), and oxynitrides, the interface's own dipole and the other properties are unchecked.", "properties": {"barrier for holes": {"bar": "missed, with an error in a change of 0.63 eV, where 0.5 was allowed and predicting no change gives 1.03", "least_change_taken_as_resolved": "0.65 eV"}}, "failed": {"barrier for electrons": "an error in a change of 1.63 eV, against a bar of 0.50 and 1.60 for predicting no change"}}, "known_limit": "Against 12 measured cases on GaN and SiC, ten of this method's conduction edges were within about 0.8 eV, as often high as low. MgO's was about 3 eV too low, and that of an oxide of Al and Ti 1.5 eV too high. So a change in the barrier for electrons between insulators was no better than predicting none. Where our DFT code holds a lanthanide's 4f shell in the core, it uses pslibrary's PAW files with an added f projector. That projector was set by agreement with VASP, so a repeat in VASP isn't wholly independent.", "caveats": ["The learned potential treated Dy as Y. DFT has Dy with its 4f shell in the core, so the edges leave out any 4f levels.", "By our own rule, a cell is partly crystallised if its cations' strongest Bragg peak is over half a perfect crystal's. Glassy ones have 0.15 to 0.4 of it, and some lie between.", "The hybrid's gaps of these glasses can miss those of real films by about 2 eV either way. Silica's is 9.9 eV against a measured 8.9 (Afanas'ev and Stesmans, 2000), and MgO's barriers on GaN are 2.3 eV for holes and 0.1 for electrons, against a measured 1.2 and 2.8 (Supardan and colleagues, 2019)."], "quench_ps": 13.8, "partly_crystallised": false, "density_g_cm3": 8.197, "optical_permittivity_zz": 3.915, "gap_ev": {"r2scan": 4.135, "hse06": 5.161, "dielectric_dependent_pbe0": 5.956, "dielectric_dependent_pbe0_with_vibrations": 5.584}, "cations": {"Dy": {"anions_around": 6.345, "median_bond_angstrom": 2.301}, "Ta": {"anions_around": 6.286, "median_bond_angstrom": 1.983}}, "largest_force_left_ev_angstrom": 0.046, "structure_from_learned_potential": {"lattice_angstrom": [[11.251, 0.0, 0.0], [0.0, 11.251, 0.0], [0.0, 0.0, 11.251]], "sites_fractional": [["O", 0.4236, 0.5443, 0.0471], ["O", 0.2608, 0.9864, 0.4998], ["O", 0.3619, 0.0467, 0.9209], ["O", 0.4804, 0.2443, 0.4306], ["Dy", 0.5259, 0.3861, 0.1113], ["Ta", 0.9798, 0.3011, 0.9153], ["O", 0.9613, 0.801, 0.1756], ["Dy", 0.2918, 0.3273, 0.3643], ["Dy", 0.2695, 0.3855, 0.6891], ["O", 0.364, 0.7285, 0.765], ["O", 0.6089, 0.7283, 0.2316], ["Dy", 0.1105, 0.0955, 0.4392], ["O", 0.3367, 0.3225, 0.1717], ["O", 0.1116, 0.7771, 0.7071], ["O", 0.7956, 0.8995, 0.9434], ["Dy", 0.2784, 0.8176, 0.5997], ["Ta", 0.0318, 0.6464, 0.626], ["O", 0.7757, 0.8798, 0.3874], ["Dy", 0.5845, 0.7981, 0.4246], ["Ta", 0.9825, 0.4574, 0.3745], ["O", 0.4217, 0.9422, 0.6829], ["O", 0.7, 0.3733, 0.6013], ["Dy", 0.541, 0.4282, 0.4828], ["O", 0.9397, 0.6187, 0.3217], ["Dy", 0.7782, 0.567, 0.5875], ["Dy", 0.0157, 0.905, 0.8129], ["Ta", 0.2105, 0.1319, 0.8524], ["O", 0.962, 0.9871, 0.5032], ["Dy", 0.8137, 0.2563, 0.4856], ["O", 0.6318, 0.1338, 0.8558], ["O", 0.6223, 0.4263, 0.9232], ["O", 0.1579, 0.5957, 0.0525], ["O", 0.8821, 0.1971, 0.0205], ["Dy", 0.6756, 0.8162, 0.7995], ["Dy", 0.9806, 0.5959, 0.121], ["Dy", 0.8146, 0.0863, 0.8726], ["Ta", 0.246, 0.1628, 0.1239], ["O", 0.6398, 0.6104, 0.4608], ["Dy", 0.7638, 0.8302, 0.1235], ["O", 0.9181, 0.6162, 0.7484], ["O", 0.6102, 0.6867, 0.9477], ["Dy", 0.4686, 0.7248, 0.0871], ["Dy", 0.3315, 0.9232, 0.3249], ["Dy", 0.2456, 0.4302, 0.0275], ["Dy", 0.2701, 0.6293, 0.365], ["O", 0.7935, 0.6254, 0.0919], ["O", 0.5295, 0.892, 0.9091], ["O", 0.807, 0.4406, 0.4114], ["O", 0.6294, 0.9699, 0.1543], ["O", 0.928, 0.42, 0.2111], ["O", 0.3011, 0.4893, 0.854], ["O", 0.1362, 0.7146, 0.4771], ["O", 0.84, 0.9427, 0.7216], ["O", 0.1482, 0.4729, 0.3257], ["O", 0.499, 0.9858, 0.4074], ["Dy", 0.609, 0.111, 0.2959], ["Dy", 0.4018, 0.1053, 0.5597], ["O", 0.1582, 0.0456, 0.0406], ["O", 0.1673, 0.5559, 0.6784], ["Dy", 0.6365, 0.3072, 0.7713], ["O", 0.8467, 0.28, 0.8035], ["O", 0.9803, 0.5017, 0.542], ["O", 0.3871, 0.7628, 0.4491], ["O", 0.0547, 0.7837, 0.9477], ["O", 0.0902, 0.2917, 0.0606], ["O", 0.3051, 0.8034, 0.9737], ["O", 0.1262, 0.3048, 0.8211], ["O", 0.356, 0.4819, 0.4608], ["O", 0.9027, 0.7403, 0.547], ["O", 0.131, 0.9392, 0.3001], ["O", 0.5797, 0.4457, 0.2788], ["O", 0.789, 0.1821, 0.3111], ["O", 0.9426, 0.4591, 0.9543], ["O", 0.7242, 0.0904, 0.547], ["O", 0.0289, 0.1053, 0.8478], ["O", 0.3079, 0.1844, 0.7297], ["Dy", 0.7235, 0.5666, 0.2799], ["Dy", 0.1942, 0.6631, 0.8639], ["O", 0.2074, 0.9654, 0.789], ["O", 0.6666, 0.8424, 0.6004], ["O", 0.2929, 0.2369, 0.9721], ["Dy", 0.9818, 0.8152, 0.3737], ["O", 0.6694, 0.6145, 0.7425], ["Dy", 0.9479, 0.2316, 0.2003], ["Dy", 0.535, 0.0674, 0.0151], ["Ta", 0.798, 0.9432, 0.5503], ["Dy", 0.4862, 0.5597, 0.8346], ["O", 0.155, 0.1878, 0.2662], ["O", 0.2379, 0.2289, 0.5159], ["O", 0.9936, 0.2817, 0.4113], ["O", 0.3671, 0.0627, 0.1801], ["Dy", 0.1468, 0.851, 0.1043], ["O", 0.3058, 0.7617, 0.2154], ["O", 0.5763, 0.2086, 0.132], ["Ta", 0.3767, 0.8975, 0.8415], ["Dy", 0.7703, 0.5581, 0.9087], ["O", 0.4722, 0.4058, 0.6938]]}, "structure_after_r2scan": {"lattice_angstrom": [[11.101, 0.043, 0.398], [0.043, 11.173, -0.057], [0.398, -0.057, 11.375]], "sites_fractional": [["O", 0.4291, 0.5431, 0.0373], ["O", 0.2555, 0.9884, 0.4933], ["O", 0.3606, 0.0378, 0.9133], ["O", 0.4894, 0.244, 0.422], ["Dy", 0.5293, 0.3842, 0.1091], ["Ta", 0.9863, 0.3059, 0.9153], ["O", 0.9558, 0.7948, 0.1774], ["Dy", 0.3008, 0.327, 0.3602], ["Dy", 0.2696, 0.3908, 0.6798], ["O", 0.3557, 0.7273, 0.7568], ["O", 0.6055, 0.7305, 0.2436], ["Dy", 0.1078, 0.0986, 0.4331], ["O", 0.3398, 0.3225, 0.1633], ["O", 0.0999, 0.78, 0.7124], ["O", 0.8218, 0.9087, 0.9429], ["Dy", 0.266, 0.8297, 0.6026], ["Ta", 0.0205, 0.6538, 0.63], ["O", 0.7705, 0.8857, 0.3991], ["Dy", 0.582, 0.8027, 0.4376], ["Ta", 0.9802, 0.4564, 0.3786], ["O", 0.4207, 0.94, 0.6653], ["O", 0.6996, 0.3754, 0.6011], ["Dy", 0.5386, 0.4263, 0.4897], ["O", 0.9369, 0.6173, 0.327], ["Dy", 0.7669, 0.572, 0.5875], ["Dy", 0.0131, 0.9101, 0.8325], ["Ta", 0.2196, 0.1323, 0.8453], ["O", 0.9524, 0.9964, 0.4953], ["Dy", 0.8021, 0.2492, 0.477], ["O", 0.6328, 0.1404, 0.8619], ["O", 0.6177, 0.4273, 0.9197], ["O", 0.1648, 0.6035, 0.056], ["O", 0.8809, 0.2084, 0.0248], ["Dy", 0.7123, 0.806, 0.801], ["Dy", 0.9811, 0.5943, 0.1267], ["Dy", 0.8154, 0.0981, 0.8795], ["Ta", 0.2468, 0.1586, 0.1152], ["O", 0.6291, 0.6098, 0.4682], ["Dy", 0.7596, 0.8157, 0.1076], ["O", 0.8948, 0.6434, 0.7594], ["O", 0.6483, 0.71, 0.9704], ["Dy", 0.4722, 0.7208, 0.0938], ["Dy", 0.3325, 0.9164, 0.3215], ["Dy", 0.2494, 0.4327, 0.0276], ["Dy", 0.2727, 0.6254, 0.3787], ["O", 0.7908, 0.6016, 0.1004], ["O", 0.5473, 0.8966, 0.8722], ["O", 0.7986, 0.4363, 0.4064], ["O", 0.6213, 0.9579, 0.1377], ["O", 0.9471, 0.4159, 0.2149], ["O", 0.2948, 0.4894, 0.8502], ["O", 0.1311, 0.7156, 0.4861], ["O", 0.8471, 0.9518, 0.7218], ["O", 0.1531, 0.4698, 0.3375], ["O", 0.498, 0.9856, 0.3984], ["Dy", 0.6097, 0.1051, 0.2793], ["Dy", 0.4024, 0.1037, 0.5472], ["O", 0.1516, 0.0416, 0.0487], ["O", 0.1449, 0.5518, 0.6878], ["Dy", 0.6346, 0.3068, 0.7695], ["O", 0.8499, 0.2941, 0.8136], ["O", 0.9658, 0.5084, 0.5455], ["O", 0.3823, 0.7652, 0.4513], ["O", 0.0612, 0.7847, 0.9554], ["O", 0.0958, 0.2901, 0.0534], ["O", 0.3284, 0.8005, 0.9742], ["O", 0.1355, 0.3024, 0.815], ["O", 0.3466, 0.4732, 0.4822], ["O", 0.8948, 0.7442, 0.5501], ["O", 0.1311, 0.9336, 0.2989], ["O", 0.561, 0.4524, 0.2789], ["O", 0.7874, 0.1744, 0.3039], ["O", 0.9603, 0.4695, 0.9509], ["O", 0.7095, 0.0953, 0.567], ["O", 0.0344, 0.1115, 0.8532], ["O", 0.32, 0.1854, 0.7203], ["Dy", 0.714, 0.5659, 0.2845], ["Dy", 0.1867, 0.6595, 0.859], ["O", 0.2118, 0.9637, 0.7858], ["O", 0.6672, 0.8372, 0.6134], ["O", 0.3017, 0.2333, 0.9647], ["Dy", 0.9715, 0.8173, 0.3718], ["O", 0.6614, 0.6099, 0.7532], ["Dy", 0.9556, 0.2269, 0.1972], ["Dy", 0.5274, 0.0596, 0.0099], ["Ta", 0.7914, 0.9494, 0.5605], ["Dy", 0.4813, 0.5575, 0.8331], ["O", 0.1559, 0.1914, 0.2618], ["O", 0.2385, 0.2267, 0.5082], ["O", 0.9875, 0.2793, 0.4137], ["O", 0.3656, 0.0556, 0.171], ["Dy", 0.1554, 0.8413, 0.1066], ["O", 0.3079, 0.7492, 0.2214], ["O", 0.5772, 0.2031, 0.1228], ["Ta", 0.3902, 0.8909, 0.8265], ["Dy", 0.7744, 0.5495, 0.9122], ["O", 0.4726, 0.4098, 0.6942]]}, "run_times": ["r²SCAN and HSE06 on the channel's crystal in our DFT code (4 atoms): 11 s on 16 vCPUs (Intel Xeon).", "melt, quench and vibrations of the glass with PET-MAD, 6 runs (97 atoms): 867 to 1,412 s each on 4 vCPUs (Intel Xeon).", "r²SCAN relaxation of the glass in our DFT code, 6 runs (97 atoms): 192 to 1,013 s each on 16 vCPUs (Intel Xeon).", "levels of the glass in our DFT code, once with HSE06 and twice with dielectric-dependent PBE0, 6 runs (97 atoms): 287 to 488 s each on 16 vCPUs (Intel Xeon).", "melt and quench of the insulator on the channel with PET-MAD, 10 runs (285 atoms): 912 to 1,509 s each on 16 vCPUs (AMD EPYC, Intel Xeon).", "r²SCAN relaxation of the stack in our DFT code, 10 runs (375 atoms): 426 to 1,205 s each on 16 vCPUs (Intel Xeon)."]}